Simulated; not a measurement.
{"formula": "Rb3La2InO6", "space_group": "C2/m", "property": "band gap", "method": {"name": "HSE06, without phonons or spin–orbit coupling, but for the values that name the coupling", "program": "dft", "known_error": "In our tests on crystals other than halides to which it gave 4 to 6 eV, HSE06 missed 14 measured band gaps by 0.4 eV on average, nearly always too narrow, and 28 edges of absorption by as much, either way."}, "notes": ["HSE06's band edges were sought on its k-mesh, at points where the ground state's bands lie at or near their edges, and where its own levels pointed to a narrower gap. So a place that symmetry doesn't fix is usually taken from those bands, and is only rough.", "Coordinates of k are in the reciprocal axes of the conventional cell."], "structure": {"cell": {"a": 6.235, "b": 10.798, "c": 6.85, "beta": 107.57}, "sites": [["Rb", "2a", 0, 0, 0], ["Rb", "4g", 0, 0.3376, 0], ["La", "4h", 0, 0.1669, 0.5], ["In", "2d", 0, 0.5, 0.5], ["O", "4i", 0.2474, 0, 0.6815], ["O", "8j", 0.2166, 0.3438, 0.6815]], "relaxed_in": "r²SCAN", "starting_structure": "a calculated one from the Alexandria database"}, "values": {"band_gap_eV": 4.21, "gap_type": "indirect, but nearly direct", "valence_top_at": "near k = (0.46, 0, −0.58)", "conduction_bottom_at": "Γ", "least_direct_gap_eV": 4.22, "least_direct_gap_at": "Γ", "band_gap_with_spin_orbit_eV": 4.18}, "ground_state": {"method": "r²SCAN", "program": "dft", "energy_above_hull_meV_per_atom": 52, "band_gap_eV": 3.32, "magnetic_order": "none"}, "notes_on_the_results": {"notes": ["The gap with spin–orbit coupling is HSE06's, less the 0.03 eV that the coupling takes from the gap in r²SCAN on this structure."]}, "run_times": {"this_property": ["HSE06 single point with band energies (12 atoms, 3×3×3 k-mesh, bands at 7 k-points): 7 s on 16 vCPUs (AMD EPYC).", "r²SCAN+SOC single point with band energies (12 atoms, 45 k-points, with a search for the band edges over many further k-points): 28 s on 16 vCPUs (Intel Xeon).", "Together these used 9.3 vCPU-minutes.", "Of these, the runs added for a study of the band edges with spin–orbit coupling (methods run: r²SCAN+SOC) used 7.5 vCPU-minutes.", "A calculation may also rest on runs that weren't added for it."]}}